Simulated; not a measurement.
{"formula": "RbSnMoF6", "space_group": "Imma", "property": "band gap", "method": {"name": "HSE06, without phonons or spin–orbit coupling", "program": "dft", "known_error": "In our one test on a magnet of a 4d or 5d metal HSE06's gap was about 2 eV wider than the measured one, and in 44 magnetic insulators of 3d metals it missed by 0.7 eV on average."}, "notes": ["Whether the gap is direct is judged in the zone of the magnetic cell, which is twice as large as the crystal's primitive cell and folds its bands.", "Excitations within a partly filled d shell can absorb light far below this gap.", "Spin–orbit coupling, which is left out, may change this gap.", "An atomic sphere holds only a third to three quarters of a 4d or 5d ion's spin.", "The remaining notes are on the crystal's structure and ground state.", "The gap in r²SCAN+U may be too narrow, but a U on Mo or W can also open a gap in a crystal that is really a metal.", "r²SCAN+U can choose the wrong magnetic order, or give one to a crystal that really has none."], "caution": "The crystal's structure or ground state is in some doubt; see the notes after the results.", "values": {"band_gap_eV": 3.14, "gap_type": "indirect, but nearly direct", "least_direct_gap_eV": 3.16, "band_gap_with_spin_orbit_eV": null, "sizes_of_the_largest_moments_within_atomic_spheres_μB": {"Mo": 1.72}}, "structure": {"cell": {"a": 7.671, "b": 7.866, "c": 10.808}, "sites": [["Rb", "4e", 0, 0.25, 0.5922], ["Sn", "4a", 0, 0, 0], ["Mo", "4c", 0.25, 0.25, 0.25], ["F", "4e", 0, 0.25, 0.1787], ["F", "4e", 0, 0.25, 0.8862], ["F", "16j", 0.2184, 0.0678, 0.3835]], "relaxed_in": "r²SCAN+U (U = 2.7 eV on Mo)", "starting_structure": "a calculated one from the Alexandria database"}, "ground_state": {"method": "r²SCAN+U", "program": "dft", "energy_above_hull_meV_per_atom": 74, "band_gap_eV": 2.94, "band_gap_with_spin_orbit_eV": 2.91, "magnetic_order": "antiferromagnetic", "kind_of_order_is_decided_in_this_method": false}, "notes_on_the_results": {"notes": ["HSE06 with spin–orbit coupling isn't set up here for magnets. The change that the coupling makes in r²SCAN+U would leave a gap of 3.11 eV, but what it does to this partly filled shell there needn't hold in HSE06.", "The remaining notes are on the crystal's structure and ground state.", "The magnetic order is undecided, since the lowest states are too close to rank with confidence.", "The gap depends on the order: in r²SCAN+U and on the same k-points, another state, with a net moment of 3.0 μB per formula unit, has a gap that is 0.22 eV narrower."]}, "run_times": {"this_property": ["HSE06 single point with band energies (36 atoms, 18 k-points, bands at 6 k-points, spin-polarised): 2.3 min on 32 vCPUs (Intel Xeon).", "PBEsol+U single point (36 atoms, 4 k-points, spin-polarised): 18 s on 4 vCPUs (Intel Xeon).", "HSE06 single point (36 atoms, 18 k-points, spin-polarised): 91 s on 32 vCPUs (Intel Xeon).", "Together these used 2.1 vCPU-hours."]}}